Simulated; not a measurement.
{"formula": "RbSn2Br5", "space_group": "I4/mcm", "property": "relaxed structure and ground state", "method": {"name": "vdW-DF3-opt2", "program": "VASP 6.6.1", "in_general": "The crystal is relaxed with density functional theory in VASP, a plane-wave PAW code, using vdW-DF3-opt2, a nonlocal van der Waals functional, with spin. DFT starts from a learned potential's guess (PET-MAD or PET-OMat) where that lies near the starting structure, and from the starting structure too where the guess goes far. A few collinear magnetic orders are tried wherever a moment survives, and the relaxation keeps the starting symmetry unless such an order lowers it. All this is at 0 K, for perfectly ordered crystals, without zero-point energy, spin–orbit coupling or a Hubbard U. VASP gives the energies, forces and stresses, and our own optimiser moves the atoms and the cell, with the stress corrected for the finite cutoff."}, "structure": {"cell": {"a": 8.325, "c": 14.427}, "sites": [["Rb", "4a", 0, 0, 0.25], ["Sn", "8h", 0.1713, 0.6713, 0], ["Br", "4c", 0, 0, 0], ["Br", "16l", 0.1572, 0.6572, 0.3631]], "relaxed_in": "vdW-DF3-opt2", "starting_structure": "a calculated one from the Materials Project", "before_relaxation": {"space_group": "I4/mcm", "cell": {"a": 8.472, "c": 15.096}, "sites": [["Rb", "4a", 0, 0, 0.25], ["Sn", "8h", 0.1815, 0.6815, 0], ["Br", "4c", 0, 0, 0], ["Br", "16l", 0.1631, 0.6631, 0.3672]]}}, "values": {"volume_Å3_per_atom": 31.25, "density_g_per_cm3": 4.8, "formation_energy_eV_per_atom": -1.086, "band_gap_eV": 2.26, "least_direct_gap_eV": 2.42, "magnetic_order": "none"}, "notes_on_the_results": {"notes": ["Relaxed RbSn₂Br₅: space group I4/mcm, 16 atoms in the primitive cell, 31.25 Å³ per atom, 4.80 g/cm³", "Neighbours: Rb has 10 Br (8 at 3.54 and 2 at 3.61 Å). Sn has 8 Br (2 at 2.82, 2 at 3.09 and 4 at 3.38 Å). Br1 has 4 Sn at 3.09 Å and 2 Rb at 3.61 Å. Br2 has 3 Sn (1 at 2.82 and 2 at 3.38 Å) and 2 Rb at 3.54 Å.", "Formation energy: −1.086 eV per atom, from bcc Rb (space group Im-3m), white Sn (space group I4_1/amd; vdW-DF3-opt2 puts this form 13 meV per atom lower than grey Sn) and solid Br₂ (space group Cmce).", "Magnetism: no moments survive from a start with parallel spins.", "Band gap (vdW-DF3-opt2): 2.26 eV, indirect, from a point near k = (0.29, 0.24, 1) to the zone-boundary point k = (0, 0, 1). At their nearest, the two edges' k-points lie 0.29 Å⁻¹ apart. The least direct gap is 2.42 eV, at the zone-boundary point k = (0, 0, 1). Here k is in the reciprocal axes of the conventional cell."]}, "run_times": {"this_calculation": ["VASP, vdW-DF3-opt2 single point, 2 runs (16 atoms): 68 s (36 k-points) and 78 s (16 k-points, spin-polarised, light settings) on 32 vCPUs (AMD EPYC).", "The learned potential PET-OMat, finite-difference Hessian to precondition DFT's relaxation (16 atoms): 10 s on 4 vCPUs (Intel Xeon).", "VASP, vdW-DF3-opt2 relaxation (16 atoms, 16 k-points, 6 steps): 5.0 min on 32 vCPUs (Intel Xeon).", "VASP, vdW-DF3-opt2 single point with band energies (16 atoms, 16 k-points, bands at 79 k-points): 5.8 min on 32 vCPUs (AMD EPYC).", "Together these used 7.0 vCPU-hours."]}}